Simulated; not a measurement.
{"formula": "Yb2HfH8", "space_group": "Imm2", "property": "band gap", "method": {"name": "HSE06, without phonons or spin–orbit coupling, but for the values that name the coupling", "program": "dft", "known_error": "In our tests on two compounds of divalent ytterbium, HSE06's gap without spin–orbit coupling was 0.3 and 0.85 eV narrower than the measured one."}, "notes": ["HSE06's band edges were sought on its k-mesh, at points where the ground state's bands lie at or near their edges, and where its own levels pointed to a narrower gap. So a place that symmetry doesn't fix is usually taken from those bands, and is only rough.", "The change that spin–orbit coupling makes to the gap is from HSE06 made self-consistent with it.", "HSE06 puts ytterbium's filled 4f levels too high, so a gap that starts from them is too narrow, and far too narrow with the coupling.", "Coordinates of k are in the reciprocal axes of the conventional cell.", "The remaining notes are on the crystal's structure and ground state.", "r²SCAN binds trivalent Yb too weakly, by about 0.6 eV for each Yb atom beyond its usual error, and divalent YbCl₂ by 0.4, in our tests against measurement.", "r²SCAN puts ytterbium's filled 4f states too high, so the real gap may be much wider than r²SCAN's."], "values": {"band_gap_eV": 1.08, "gap_type": "indirect", "valence_top_at": "Γ", "conduction_bottom_at": "near k = (0, 0, 0.54)", "least_direct_gap_eV": 1.49, "least_direct_gap_at": "near k = (0, 0, 0.54)", "band_gap_with_spin_orbit_eV": 0.8, "least_direct_gap_with_spin_orbit_eV": 1.01}, "structure": {"cell": {"a": 5.056, "b": 10.359, "c": 3.709}, "sites": [["Yb", "4d", 0, 0.325, 0], ["Hf", "2a", 0, 0, 0.1149], ["H", "4c", 0.2545, 0, 0.4999], ["H", "4d", 0, 0.1622, 0.4339], ["H", "8e", 0.241, 0.3603, 0.4937]], "relaxed_in": "r²SCAN", "starting_structure": "a guess, made by putting other elements into another crystal's structure, and relaxing or resizing it with learned potentials"}, "ground_state": {"method": "r²SCAN", "program": "dft", "energy_above_hull_meV_per_atom": 0, "band_gap_eV": 0.13, "band_gap_with_spin_orbit_eV": 0.0, "magnetic_order": "none"}, "notes_on_the_results": {"notes": ["The remaining notes are on the crystal's structure and ground state.", "Spin–orbit coupling takes the ground state's density of states at the Fermi level from 0.00 to 0.54 per eV per atom."]}, "run_times": {"this_property": ["HSE06 single point with band energies (11 atoms, 243 k-points, bands at 7 k-points): 2.8 min on 16 vCPUs (AMD EPYC).", "HSE06+SOC single point with band energies (11 atoms, 243 k-points, bands at 1 k-point): 13 min on 16 vCPUs (AMD EPYC).", "Together these used 4.1 vCPU-hours."]}}